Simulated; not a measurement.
{"formula": "AgGaS2", "space_group": "I-42d", "property": "the gap in a hybrid made for molecules, with unscreened exchange at long range", "method": {"name": "a long-range corrected hybrid, starting from the crystal as relaxed in r²SCAN", "program": "dft", "settings": {"hybrid": "LC-wPBE"}, "run_in": "LC-ωPBE", "as_run": ["The DFT code calculated the crystal as relaxed in r²SCAN, with no atom moved, in LC-ωPBE, which has no exact exchange at short range and 100% at long range, on PBE."], "in_general": "CAM-B3LYP (Yanai et al., 2004) and LC-ωPBE (Vydrov and Scuseria, 2006) lack a crystal's screening. Spin–orbit coupling and zero-point motion are left out. Allowing for those, in our tests CAM-B3LYP's gaps were 1 to 3 eV too wide in semiconductors and main-group oxides, and LC-ωPBE's 4 to 5, reaching 5 and 7 with partly filled d shells. CAM-B3LYP was within about 1 eV in alkali halides and alkaline-earth fluorides. The DFT code gives the levels and the moments. Our own scripts find the band edges, taking levels between the k-mesh's points from a like hybrid of shorter range."}, "notes": ["The DFT code calculated the crystal as relaxed in r²SCAN, with no atom moved, in LC-ωPBE, which has no exact exchange at short range and 100% at long range, on PBE."], "structure": {"cell": {"a": 5.758, "c": 10.384}, "sites": [["Ag", "4a", 0, 0, 0], ["Ga", "4b", 0, 0, 0.5], ["S", "8d", 0.2894, 0.25, 0.125]], "relaxed_in": "r²SCAN", "starting_structure": "a measured one from the Crystallography Open Database"}, "values": {"band_gap_by_LC-ωPBE_in_eV": 7.17}, "notes_on_the_results": {"notes": ["Band gap (LC-ωPBE): 7.17 eV, direct, at Γ. r²SCAN's own gap is 1.57 eV, and direct."]}, "run_times": {"this_calculation": ["LC-ωPBE single point (8 atoms, 75 k-points): 22 s on 16 vCPUs (Intel Xeon).", "The DFT code, double-range-separated hybrid single point with band energies (8 atoms, 75 k-points, bands at 3 k-points): 86 s on 16 vCPUs (AMD EPYC).", "Together these used 29 vCPU-minutes."]}}